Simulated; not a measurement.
{"formula": "Cs2Mo3O9(SeO3)", "space_group": "P6_3", "property": "elastic stiffness", "method": {"name": "r²SCAN, from the stresses under strains of about 1% with the atoms relaxed, at 0 K", "program": "dft", "known_error": "In our tests of r²SCAN on semiconductors and insulators without moments, the bulk modulus was typically 6% from the measured one (167 crystals), and the shear modulus 4%, mostly too high (57)."}, "notes": ["The constants are the independent ones, in Voigt's notation, with x along a and y in the plane of a and b.", "The first three moduli are a polycrystal's, as Hill's means of Reuss's and Voigt's bounds, and they give the sound speeds and the Debye temperature. The hydrostatic bulk modulus is a single crystal's, in the limit of zero pressure. The minimum conductivity is Cahill's estimate of what vibrations alone would carry in the same solid fully disordered, at high temperature, and isn't the crystal's.", "An elastically stable crystal can still have unstable vibrations.", "The remaining notes are on the crystal's structure and ground state.", "The gap in r²SCAN is typically 20 to 30% too narrow, by our tests."], "caution": "Some of these results are doubtful; see the notes after them.", "structure": {"cell": {"a": 7.328, "c": 12.542}, "sites": [["Cs", "2b", "1/3", "2/3", 0], ["Cs", "2b", "1/3", "2/3", 0.3682], ["Mo", "6c", 0.1353, 0.3389, 0.7019], ["Se", "2a", 0, 0, 0.4245], ["O", "6c", 0.089, 0.5471, 0.745], ["O", "6c", 0.1166, 0.8716, 0.8671], ["O", "6c", 0.1231, 0.2516, 0.1914], ["O", "6c", 0.2, 0.3991, 0.5705]], "relaxed_in": "r²SCAN", "starting_structure": "a calculated one from the Materials Project"}, "values": {"bulk_modulus_GPa": 44.3, "shear_modulus_GPa": 20.8, "young_modulus_GPa": 54.0, "poisson_ratio": 0.3, "elastically_stable": true, "elastic_constants_GPa": {"C11": 119, "C12": 51.8, "C13": 23.3, "C33": 39.2, "C44": 12.4}, "density_g_per_cm3": 4.69, "hydrostatic_bulk_modulus_GPa": 35.9, "bulk_modulus_bounds_GPa": [35.9, 52.7], "shear_modulus_bounds_GPa": [18.0, 23.6], "universal_anisotropy_index": 2.0, "bulk_over_shear_modulus": 2.13, "young_moduli_along_x_y_z_GPa": [91.7, 91.7, 32.9], "linear_compressibilities_along_x_y_z_per_TPa": [2.83, 2.83, 22.1], "longitudinal_sound_speed_km_per_s": 3.92, "transverse_sound_speed_km_per_s": 2.11, "mean_sound_speed_km_per_s": 2.35, "debye_temperature_K": 277, "minimum_lattice_thermal_conductivity_W_per_m_K": 0.71}, "ground_state": {"method": "r²SCAN", "program": "dft", "energy_above_hull_meV_per_atom": 0, "magnetic_order": "none"}, "notes_on_the_results": {"notes": ["The crystal is so anisotropic that its polycrystal's bulk modulus, and what follows from that, is only a rough guide."]}, "run_times": {"this_property": ["r²SCAN relaxation in a fixed cell for the elastic constants, 5 runs (36 atoms, 48 k-points): from 22 s (4 steps) to 2.3 min (7 steps) on 16 vCPUs (AMD EPYC), summing to 5.9 min."]}}